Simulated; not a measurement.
{"formula": "Na2ThPuTe4", "space_group": "P2/m", "property": "relaxed structure and formation energy", "method": {"name": "r²SCAN+rVV10", "program": "dft", "known_error": "On compounds of Pa to Cm in our tests, with or without rVV10, it missed over 50 measured formation enthalpies by 0.07 to 0.08 eV per atom and 147 volumes by 2.2% on average."}, "notes": ["A learned potential took the relaxation's first steps, and DFT finished it. No distortion of lower symmetry was looked for, except any that an order of spins or orbitals brings, so the crystal may be unstable against one.", "The values with spin–orbit coupling rest on a further run, with no atom moved and the spins started along c. All the others leave it out. With Pa to Cm we haven't tested the coupling's effect on the formation energy against measurement, and it can differ much between functionals and between programs.", "The hull is built from a list of measured and predicted phases of these elements, in the same method. Most of those were relaxed by a learned potential and then loosely by DFT, which in a few left the potential's cell as it was.", "In our tests the cohesive energies of Th to Cm missed by up to 1 eV per atom.", "The density takes Pu's mass number as 244.", "The states at the Fermi level are averaged over about 0.1 eV.", "A label such as Na1 counts that element's sites, in the structure's order.", "The formation energy is relative to bcc Na, fcc Th, distorted δ-Pu (not its usual form, antiferromagnetic in r²SCAN+rVV10, unlike the real metal) and trigonal Te.", "Our list of phases has no other structure of this formula, so none was compared.", "A partly filled 5f shell has several states in r²SCAN, and a calculation can end in one that is up to 0.1 eV per atom above the lowest, with another gap and another ranking of the magnetic orders. In our tests, r²SCAN's volumes for metals with moments on plutonium ran from 6% too small to 10% too large.", "The moments on plutonium are the spins alone, without the orbital moment, which opposes the spin and is usually as large or larger. The real moments on plutonium, and their order, may be quite different, and in many such metals they vanish. With five 5f electrons plutonium's real moment is about 1 μB at most, and with six it is zero, so a larger spin here doesn't mean a larger real moment.", "Thorium and plutonium have no stable isotopes, so this crystal is radioactive.", "DFT can miss strong correlation in the 5f bands of plutonium, so the real states at the Fermi level may be quite different.", "r²SCAN+rVV10 can give a metal moments that are too large, or that the real one lacks, and can choose the wrong order."], "caution": "Some of these results are doubtful; see the notes after them.", "values": {"formation_energy_eV_per_atom": -1.359, "energy_above_hull_meV_per_atom": 18, "cohesive_energy_eV_per_atom": 4.15, "band_gap_eV": 0.0, "states_at_fermi_level_per_eV_per_atom": 0.47, "unenhanced_sommerfeld_coefficient_mJ_per_K2_per_mol_of_atoms": 1.1, "density_g_per_cm3": 6.57, "volume_Å3_per_atom": 32.61, "magnetic_order": "ferromagnetic", "kind_of_order_is_decided_in_this_method": false, "net_moment_μB_per_formula_unit": 5.9, "formation_energy_with_spin_orbit_eV_per_atom": -1.333, "band_gap_with_spin_orbit_eV": 0.0, "states_at_fermi_level_with_spin_orbit_per_eV_per_atom": 0.53, "dimensions_of_bonding": 3, "is_polar": false, "nearest_neighbours_Å": {"Th–Te": 3.13, "Pu–Te": 3.18, "Na–Te": 3.19}, "neighbours": {"Na1": "6 Te (2 at 3.19 and 4 at 3.21 Å) [NaTe₆ octahedron]", "Na2": "6 Te (4 at 3.23 and 2 at 3.25 Å) [NaTe₆ octahedron]", "Th": "6 Te (2 at 3.13 and 4 at 3.16 Å) [ThTe₆ octahedron]", "Pu": "6 Te (4 at 3.18 and 2 at 3.19 Å) [PuTe₆ octahedron]", "Te1": "2 Th at 3.16 Å, 3 Na (1 at 3.19 and 2 at 3.23 Å) and 1 Pu at 3.19 Å", "Te2": "1 Th at 3.13 Å, 2 Pu at 3.18 Å and 3 Na (2 at 3.21 and 1 at 3.25 Å)"}, "lowest_mixture_of_other_formulas": [{"formula": "Na2ThTe3", "space_group": "C2/m", "share_of_atoms": 0.75, "formation_energy_eV_per_atom": -1.354, "structure_is_from": "Alexandria"}, {"formula": "PuTe", "space_group": "Fm-3m", "share_of_atoms": 0.25, "formation_energy_eV_per_atom": -1.446, "structure_is_from": "the Materials Project"}], "energy_above_that_mixture_meV_per_atom": 18}, "structure": {"cell": {"a": 7.814, "b": 4.484, "c": 7.871, "beta": 108.97}, "sites": [["Na", "1a", 0, 0, 0], ["Na", "1e", 0.5, 0.5, 0], ["Th", "1f", 0, 0.5, 0.5], ["Pu", "1g", 0.5, 0, 0.5], ["Te", "2m", 0.2449, 0, 0.7451], ["Te", "2n", 0.2472, 0.5, 0.257]], "relaxed_in": "r²SCAN+rVV10", "before_relaxation": {"source": "a calculated one from the Alexandria database", "space_group": "P2/m", "cell": {"a": 7.797, "b": 4.511, "c": 8.01, "beta": 108.91}, "sites": [["Na", "1a", 0, 0, 0], ["Na", "1e", 0.5, 0.5, 0], ["Th", "1f", 0, 0.5, 0.5], ["Pu", "1g", 0.5, 0, 0.5], ["Te", "2m", 0.2447, 0, 0.7409], ["Te", "2n", 0.2512, 0.5, 0.2622]]}}, "notes_on_the_results": {"notes": ["Through its 6 Te, Na1 shares edges with 6 Na, 4 Th and 2 Pu, and corners with 6 Pu. Through its 6 Te, Na2 shares edges with 6 Na, 2 Th and 4 Pu, and corners with 6 Th. Through its 6 Te, Th shares edges with 6 Na, 2 Th and 4 Pu, and corners with 6 Na. Through its 6 Te, Pu shares edges with 6 Na, 4 Th and 2 Pu, and corners with 6 Na.", "The magnetic order is undecided, since the lowest states are too close to rank with confidence."]}, "run_times": {"relaxation_and_ground_state": ["The learned potential PET-OMat, first guess at the structure, which DFT may not use (8 atoms): 9 s on 4 vCPUs (Intel Xeon).", "r²SCAN+rVV10 single point (8 atoms, 36 k-points, spin-polarised): 2.2 min on 4 vCPUs (Intel Xeon).", "r²SCAN+rVV10 single point, 18 runs (spin-polarised): from 34 s (8 atoms, 192 k-points, light settings) to 12 min (16 atoms, 196 k-points) on 16 vCPUs, summing to 49 min.", "r²SCAN+rVV10 single point (32 atoms, 48 k-points, spin-polarised, light settings): 12 min on 32 vCPUs (Intel Xeon).", "r²SCAN+rVV10 relaxation (8 atoms, 144 k-points, spin-polarised, 6 steps): 6.2 min on 16 vCPUs (Intel Xeon).", "r²SCAN+rVV10 single point with band energies, 4 runs (8 atoms, 392 k-points, spin-polarised): from 9.8 min (bands at 10 k-points) to 17 min (bands at 22 k-points) on 16 vCPUs (Intel Xeon), summing to 54 min.", "r²SCAN+rVV10 single point with density of states (8 atoms, 80 k-points, 640-point k-mesh for the density of states, spin-polarised): 73 s on 16 vCPUs (Intel Xeon).", "r²SCAN+rVV10+SOC single point with density of states (8 atoms, 80 k-points, 640-point k-mesh for the density of states): 9.1 min on 16 vCPUs (Intel Xeon).", "Together these used 38 vCPU-hours."]}}